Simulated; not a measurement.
{"formula": "La4Au3O4Cl", "space_group": "Amm2", "property": "electric field gradients and quadrupole couplings", "method": {"name": "r²SCAN", "program": "dft", "known_error": "These runs use's own PAW data, which differ from the ground state's."}, "notes": ["The gradients are for atoms at rest. Vzz is the tensor's principal value of largest size. A coupling is the size of eQVzz/h, for the isotope's tabulated quadrupole moment Q (Stone, IAEA, INDC(NDS)-0833, 2021). A site's number counts its element's sites in the structure's order.", "Spin–orbit coupling is left out, which can move the gradients at and beside Au. In our tests it moved some heavy elements' by next to nothing, and Bi's in Bi₂Se₃ by over half.", "The remaining notes are on the crystal's structure and ground state.", "In our tests on compounds of Rh, Ir, Pd, Pt or Au with oxygen or a halogen, the gap in r²SCAN was typically 30 to 50% narrower than HSE06's, which may itself be too wide.", "With spin–orbit coupling a gap in r²SCAN is usually too narrow, so it needn't be nearer the real one than the gap without."], "structure": {"cell": {"a": 4.101, "b": 8.195, "c": 14.738}, "sites": [["La", "2a", 0, 0, 0], ["La", "2a", 0, 0, 0.4864], ["La", "4e", 0.5, 0.2452, 0.6577], ["Au", "2a", 0, 0, 0.7812], ["Au", "4e", 0.5, 0.2119, 0.8761], ["O", "2b", 0.5, 0, 0.0813], ["O", "2b", 0.5, 0, 0.5695], ["O", "4d", 0, 0.2441, 0.576], ["Cl", "2a", 0, 0, 0.2592]], "relaxed_in": "r²SCAN", "starting_structure": "a calculated one, made by putting other elements into a structure from the Materials Project or the Crystallography Open Database and relaxing it with the learned potential PET-OMat"}, "values": {"sites": {"La1": {"Vzz_1e21_V_per_m2": 6.58, "asymmetry": 0.13, "isotope": "139La", "quadrupole_coupling_size_MHz": 32.8, "highest_NQR_line_MHz": 7.01}, "La2": {"Vzz_1e21_V_per_m2": 3.64, "asymmetry": 0.11, "isotope": "139La", "quadrupole_coupling_size_MHz": 18.1, "highest_NQR_line_MHz": 3.88}, "La3": {"Vzz_1e21_V_per_m2": 6.04, "asymmetry": 0.11, "isotope": "139La", "quadrupole_coupling_size_MHz": 30.1, "highest_NQR_line_MHz": 6.43}, "Au1": {"Vzz_1e21_V_per_m2": 7.6, "asymmetry": 0.67, "Vzz_axis": "along c (towards a neighbouring La)", "isotope": "197Au", "quadrupole_coupling_size_MHz": 100, "highest_NQR_line_MHz": 53.9}, "Au2": {"Vzz_1e21_V_per_m2": 14.1, "asymmetry": 0.47, "Vzz_axis": "at 85° to its shortest bond (to Au)", "isotope": "197Au", "quadrupole_coupling_size_MHz": 187, "highest_NQR_line_MHz": 96.6}, "O1": {"Vzz_1e21_V_per_m2": -0.43, "asymmetry": 0.33, "isotope": "17O", "quadrupole_coupling_size_MHz": 0.264, "highest_NQR_line_MHz": 0.078}, "O2": {"Vzz_1e21_V_per_m2": 0.58, "asymmetry": 0.49, "isotope": "17O", "quadrupole_coupling_size_MHz": 0.358, "highest_NQR_line_MHz": 0.103}, "O3": {"Vzz_1e21_V_per_m2": 0.37, "asymmetry": 0.22, "isotope": "17O", "quadrupole_coupling_size_MHz": 0.227, "highest_NQR_line_MHz": 0.067}, "Cl": {"Vzz_1e21_V_per_m2": -0.41, "asymmetry": 0.19, "isotope": "35Cl", "quadrupole_coupling_size_MHz": 0.816, "highest_NQR_line_MHz": 0.411}}}, "ground_state": {"method": "r²SCAN", "program": "dft", "energy_above_hull_meV_per_atom": 30, "magnetic_order": "none"}, "notes_on_the_results": {"notes": ["By Löwdin's projections in the DFT code, Au1's d orbitals hold 9.76 electrons, and dxy + dx²−y² − (dxz + dyz)/2 − dz² is +0.01, with z along the axis of Vzz; Au2's d orbitals hold 9.76 electrons, and dxy + dx²−y² − (dxz + dyz)/2 − dz² is +0.02, with z along the axis of Vzz. These counts move charge from anions to cations, so they compare only between sites with like neighbours, and to about 0.03 electron. A positive imbalance makes Vzz more positive, but uneven p orbitals, which aren't counted, often outweigh it.", "The gradient at Au1 and Au2 is less sure than the known error says. Those of linear gold(I) were 11 to 38% too small, and those of square-planar gold(III) up to 1.9 mm/s off, most of all where the measured one is near zero."]}, "run_times": {"this_property": ["r²SCAN single point with electric field gradients (12 atoms, 168 k-points): 24 s on 4 vCPUs (Intel Xeon).", "r²SCAN single point (12 atoms, 168 k-points): 41 s on 4 vCPUs (Intel Xeon).", "Together these used 4.3 vCPU-minutes."]}}